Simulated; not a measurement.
{"material": "amorphous SiO₂/largely crystalline HfO₂ with an oxide layer of 75% Lu and 25% Ga", "family": "dipole layers between amorphous silica and largely crystalline hafnia", "design": {"dopant": "Ga", "codopant": "Lu", "share": 75}, "added_cations_1e14_per_cm2": {"Ga": 1.81, "Lu": 5.44}, "method": "Learned potentials made this structure. NEP89 quenched the two films, and PET-MAD relaxed them, and then, with every mass set to 25 u, melted the middle of the stack at 5000 K, held it at 3200 K for 4.5 ps, cooled it to 1400 K in 9 ps and then to 100 K, and relaxed it. r²SCAN at 500 eV (PAW, Γ point, dipole correction) then relaxed it for up to 12 steps, towards 0.12 eV/Å. Atoms tagged 0 stayed where the potentials put them, and those tagged 2 moved as one body. The undoped stacks' and crystalline oxides' values were calculated beforehand in the DFT code, with the same PAW files. A threshold shift is the vacuum step of a blank, which is the same stack with a layer of HfO₂, less this stack's.", "check_against_measurements": "This method missed its check: for six elements, differences between mean shifts were 0.32 V off, where 0.25 was allowed and predicting no change gives 0.44. That supports a large change's direction, and not its size. The other quantities are unchecked. No measured shift was compared for Ga. No measured shift was compared for Lu.", "limits": "There is no silicon channel, gate metal or fixed charge, and the layer was put at the interface by hand. The potentials have no explicit long-range electrostatics. PET-MAD's energies favour large dipoles more than r²SCAN's do, so it probably exaggerates differences between layers. The slab's free faces can set its gap. The melt's height is fixed by an assumed volume for each oxide, which the added thickness mostly repeats.", "note": "This is one small glass. Its step scatters from glass to glass by 0.6 to 1.2 V, depending on the layer, so only the mean of many is a prediction. A state's shares are as the DFT code divides it among the atoms, and another division would give other shares.", "zero_of_the_shifts": "The blank only adds HfO₂ to HfO₂, which should shift nothing, yet its vacuum step lies 0.26 ± 0.05 V from that of the stack with no layer, for an unknown cause. So the zero of these shifts is unsure by about that much, and those from the blank were mostly more negative than the measured ones. This layer's mean shift is negative from the blank and positive from the stack with no layer, so the calculation doesn't show which way it moves a threshold.", "threshold_shift_of_all_cells_V": {"mean": -0.138, "standard_error": 0.07, "cells": 128, "mean_from_the_stack_with_no_layer": 0.127}, "r2SCAN": {"vacuum_step_hafnia_less_silica_eV": -1.897, "slab_gap_eV": 3.929, "highest_filled_state_shares": {"O": 0.92, "Si": 0.0, "Hf": 0.02, "Lu": 0.04, "Ga": 0.01}, "lowest_empty_state_shares": {"O": 0.41, "Si": 0.0, "Hf": 0.58, "Lu": 0.01, "Ga": 0.0}, "threshold_shift_V": 0.289, "largest_force_left_eV_per_angstrom": 1.101, "dopants": {"Ga": {"effective_coordination_number": 4.15, "oxygen_bond_angstrom": 1.853, "share_of_its_oxygens_on_Si": 0.67, "share_of_its_oxygens_on_Hf": 0.44}, "Lu": {"effective_coordination_number": 5.32, "oxygen_bond_angstrom": 2.22, "share_of_its_oxygens_on_Si": 0.37, "share_of_its_oxygens_on_Hf": 0.59}}, "Si_O_Si_bridges": 41, "oxygens_on_one_Si": 14, "O_O_bonds": 0}, "structure_from_the_learned_potentials": {"cell_angstrom": [10.5, 10.5, 29.0], "elements": "O O O Si O Si O Si O O O Si Si O Si O Si O O Si O O O Si Si O O O Si Si O Si O Si O Si O Si O Si O O Si O Si O O O O Si O O O O O O O O O O Si O Si O Si O O O O O Si O Hf Hf O Hf O O O O O O Hf O Hf Hf O Hf O Hf O O O O O Hf Hf Hf O O Hf O Hf O O O O Hf Hf O O O Hf O O O Hf O O Hf O O O Hf O O O O O O Hf O Hf O O O Hf O O Hf O O Hf O Lu Ga O O Lu Lu O O O O O O O Ga Lu O Lu O O Lu", "tags": "11101001101000111110100100000011100101010110010010110101001111001000111022211212212212111122111211121212112121212212112221222121211121221212122111111111111111111111", "positions_angstrom": [[2.604, 5.904, 10.168], [2.579, 1.418, 11.519], [4.553, 0.45, 9.949], [3.048, 6.274, 8.583], [5.664, 5.343, 9.7], [3.704, 4.766, 6.118], [3.866, 1.414, 7.628], [3.281, 0.08, 10.9], [0.68, 9.168, 13.964], [5.513, 8.206, 5.503], [6.682, 5.771, 12.032], [8.765, 9.824, 6.436], [5.03, 0.634, 8.445], [2.208, 0.648, 5.68], [0.88, 0.2, 14.491], [8.966, 8.084, 12.464], [5.597, 6.919, 9.129], [10.15, 7.026, 14.538], [8.892, 1.809, 9.835], [8.962, 6.721, 6.627], [6.219, 7.776, 10.35], [8.94, 5.704, 7.907], [10.147, 10.12, 5.592], [2.856, 6.15, 11.798], [7.987, 1.631, 8.423], [7.657, 6.452, 5.657], [0.04, 3.918, 9.064], [5.44, 9.821, 7.554], [5.764, 9.775, 5.947], [8.961, 4.293, 8.704], [3.879, 9.722, 12.092], [5.871, 7.196, 11.868], [0.921, 1.408, 9.151], [3.611, 1.467, 6.028], [2.461, 5.691, 5.515], [1.12, 7.601, 13.974], [8.666, 0.412, 7.626], [6.705, 1.992, 12.547], [1.766, 6.825, 7.762], [0.877, 10.261, 9.244], [6.324, 6.992, 7.701], [8.105, 4.51, 10.064], [1.343, 1.995, 12.377], [6.371, 1.542, 8.496], [6.106, 6.777, 6.095], [7.674, 7.218, 14.99], [8.414, 3.063, 7.774], [5.112, 5.533, 5.692], [2.22, 9.766, 10.017], [1.471, 6.856, 6.153], [6.284, 8.322, 12.926], [10.124, 9.816, 10.13], [4.819, 0.511, 5.352], [1.78, 2.615, 13.77], [8.879, 8.308, 7.032], [6.334, 3.184, 11.462], [3.632, 4.993, 7.739], [3.628, 3.132, 5.706], [4.278, 6.922, 11.923], [7.866, 2.372, 13.558], [8.809, 7.99, 14.052], [1.65, 7.04, 12.544], [1.202, 9.896, 6.098], [1.726, 8.403, 5.618], [6.68, 4.66, 10.828], [1.096, 9.805, 7.702], [4.09, 7.516, 8.782], [7.354, 10.024, 5.619], [7.04, 0.456, 11.932], [0.339, 2.778, 11.389], [10.449, 2.474, 9.848], [10.402, 6.494, 5.885], [4.162, 9.389, 23.214], [9.419, 9.384, 23.227], [5.309, 0.636, 23.648], [2.948, 9.468, 19.519], [1.755, 6.059, 18.067], [0.383, 2.384, 21.83], [6.973, 7.693, 20.02], [5.635, 5.888, 21.83], [5.305, 4.139, 23.644], [7.216, 4.077, 19.975], [4.158, 5.885, 23.214], [8.165, 2.384, 21.644], [4.432, 1.231, 15.181], [1.5, 0.636, 22.112], [6.97, 0.747, 19.859], [0.394, 7.638, 18.327], [2.323, 4.132, 19.934], [8.499, 5.674, 19.475], [0.386, 9.386, 21.831], [8.16, 5.888, 21.643], [4.254, 0.481, 19.632], [9.726, 4.026, 19.252], [8.646, 1.74, 17.704], [1.495, 7.635, 22.108], [8.522, 2.402, 19.583], [2.939, 2.261, 19.412], [7.068, 3.939, 16.128], [2.869, 0.641, 23.587], [3.364, 8.93, 16.004], [0.062, 7.63, 23.642], [3.045, 6.022, 19.53], [5.305, 7.636, 23.645], [7.274, 6.075, 17.879], [1.978, 9.048, 17.694], [8.123, 0.636, 23.605], [5.793, 7.362, 18.399], [4.16, 2.385, 23.216], [4.099, 0.1, 17.055], [2.908, 5.882, 21.625], [9.802, 3.854, 16.036], [1.496, 4.134, 22.109], [2.914, 9.397, 21.627], [1.713, 0.61, 19.871], [5.64, 9.389, 21.835], [5.707, 0.76, 18.209], [1.528, 2.474, 17.947], [2.866, 4.137, 23.583], [9.417, 2.382, 23.226], [0.38, 5.883, 21.826], [9.487, 7.543, 19.767], [8.12, 7.636, 23.6], [6.75, 4.136, 22.126], [0.062, 4.133, 23.644], [10.45, 0.797, 15.661], [2.913, 2.384, 21.626], [8.464, 9.544, 14.523], [2.866, 7.638, 23.577], [5.316, 1.47, 13.346], [8.365, 9.396, 19.487], [1.992, 4.678, 15.867], [9.414, 5.882, 23.225], [4.972, 7.866, 16.595], [8.119, 4.135, 23.6], [8.169, 9.394, 21.644], [0.754, 4.321, 17.302], [0.066, 0.633, 23.647], [4.195, 7.869, 19.528], [6.755, 0.637, 22.129], [4.905, 9.721, 14.676], [5.639, 2.386, 21.836], [6.75, 7.637, 22.126], [9.827, 6.052, 17.625], [9.128, 10.061, 11.93], [5.52, 9.989, 12.754], [2.472, 0.209, 14.988], [9.683, 9.226, 17.876], [8.383, 2.259, 15.606], [8.439, 5.534, 16.049], [2.292, 7.546, 15.088], [6.264, 1.126, 16.177], [0.368, 0.783, 12.986], [9.533, 0.585, 19.79], [2.984, 4.818, 12.701], [4.158, 3.221, 15.288], [1.684, 7.729, 20.0], [2.703, 4.073, 14.33], [0.143, 0.678, 17.844], [4.648, 5.6, 18.418], [6.706, 9.1, 15.666], [4.693, 2.602, 18.295], [6.775, 9.343, 17.953], [5.195, 4.136, 16.93]]}, "structure_after_r2SCAN": {"cell_angstrom": [10.5, 10.5, 29.0], "elements": "O O O Si O Si O Si O O O Si Si O Si O Si O O Si O O O Si Si O O O Si Si O Si O Si O Si O Si O Si O O Si O Si O O O O Si O O O O O O O O O O Si O Si O Si O O O O O Si O Hf Hf O Hf O O O O O O Hf O Hf Hf O Hf O Hf O O O O O Hf Hf Hf O O Hf O Hf O O O O Hf Hf O O O Hf O O O Hf O O Hf O O O Hf O O O O O O Hf O Hf O O O Hf O O Hf O O Hf O Lu Ga O O Lu Lu O O O O O O O Ga Lu O Lu O O Lu", "tags": "11101001101000111110100100000011100101010110010010110101001111001000111022211212212212111122111211121212112121212212112221222121211121221212122111111111111111111111", "positions_angstrom": [[2.682, 5.844, 10.124], [2.71, 1.526, 11.218], [4.577, 0.283, 9.916], [3.048, 6.274, 8.583], [5.686, 5.371, 9.721], [3.704, 4.766, 6.118], [3.866, 1.414, 7.628], [3.243, 0.053, 10.795], [1.117, 9.078, 13.978], [5.513, 8.206, 5.503], [6.788, 5.805, 12.016], [8.765, 9.824, 6.436], [5.03, 0.634, 8.445], [2.208, 0.648, 5.68], [1.222, 0.149, 14.324], [9.228, 8.118, 12.235], [5.604, 6.935, 9.116], [10.417, 6.969, 14.324], [8.882, 1.834, 9.851], [8.962, 6.721, 6.627], [6.315, 7.805, 10.283], [8.94, 5.704, 7.907], [10.147, 10.12, 5.592], [3.058, 6.109, 11.689], [7.987, 1.631, 8.423], [7.657, 6.452, 5.657], [0.04, 3.918, 9.064], [5.44, 9.821, 7.554], [5.764, 9.775, 5.947], [8.961, 4.293, 8.704], [3.733, 9.759, 12.081], [6.008, 7.228, 11.798], [0.898, 1.421, 9.096], [3.611, 1.467, 6.028], [2.461, 5.691, 5.515], [1.424, 7.49, 13.854], [8.666, 0.412, 7.626], [6.818, 1.857, 12.256], [1.766, 6.825, 7.762], [0.819, 10.274, 9.213], [6.324, 6.992, 7.701], [8.151, 4.542, 10.074], [1.546, 1.983, 12.221], [6.371, 1.542, 8.496], [6.106, 6.777, 6.095], [7.989, 7.222, 14.715], [8.414, 3.063, 7.774], [5.112, 5.533, 5.692], [2.141, 9.744, 9.996], [1.471, 6.856, 6.153], [6.415, 8.405, 12.826], [10.051, 9.893, 10.075], [4.819, 0.511, 5.352], [2.144, 2.514, 13.594], [8.879, 8.308, 7.032], [6.429, 3.214, 11.437], [3.632, 4.993, 7.739], [3.628, 3.132, 5.706], [4.408, 7.003, 11.843], [8.258, 1.728, 13.018], [9.128, 7.99, 13.808], [1.823, 6.921, 12.409], [1.202, 9.896, 6.098], [1.726, 8.403, 5.618], [6.729, 4.695, 10.81], [1.096, 9.805, 7.702], [4.09, 7.516, 8.782], [7.354, 10.024, 5.619], [6.833, 0.355, 11.499], [0.4, 2.74, 11.377], [10.455, 2.476, 9.836], [10.402, 6.494, 5.885], [4.726, 9.243, 22.736], [9.982, 9.238, 22.748], [5.872, 0.49, 23.17], [3.592, 9.42, 18.986], [2.129, 5.871, 17.697], [0.946, 2.238, 21.351], [7.507, 7.407, 19.468], [6.198, 5.742, 21.351], [5.868, 3.993, 23.165], [7.684, 3.945, 19.492], [4.722, 5.74, 22.735], [8.728, 2.238, 21.165], [4.661, 1.267, 14.996], [2.064, 0.49, 21.633], [7.515, 0.488, 19.501], [0.856, 7.498, 17.924], [2.827, 3.995, 19.484], [8.918, 5.591, 18.972], [0.949, 9.24, 21.352], [8.724, 5.742, 21.164], [4.828, 0.488, 19.415], [10.209, 3.897, 18.803], [8.487, 1.685, 17.323], [2.058, 7.489, 21.629], [9.0, 2.309, 19.109], [3.461, 2.14, 18.964], [7.511, 3.846, 15.219], [3.432, 0.495, 23.108], [3.676, 8.784, 15.668], [0.626, 7.484, 23.163], [3.509, 5.909, 19.069], [5.868, 7.49, 23.166], [7.598, 5.726, 17.331], [2.276, 8.999, 17.3], [8.686, 0.49, 23.126], [6.249, 7.196, 17.851], [4.723, 2.24, 22.738], [4.526, -0.4, 17.131], [3.471, 5.736, 21.146], [10.128, 3.616, 15.762], [2.06, 3.988, 21.63], [3.477, 9.251, 21.148], [2.252, 0.47, 19.379], [6.204, 9.243, 21.356], [6.242, 0.614, 17.889], [2.029, 2.328, 17.5], [3.429, 3.991, 23.104], [9.98, 2.236, 22.747], [0.943, 5.737, 21.347], [10.001, 7.426, 19.374], [8.683, 7.491, 23.121], [7.314, 3.991, 21.647], [0.625, 3.987, 23.165], [10.709, 0.778, 15.408], [3.476, 2.238, 21.147], [8.797, 9.569, 14.247], [3.429, 7.492, 23.098], [5.48, 1.498, 13.19], [8.851, 9.27, 18.992], [2.137, 4.658, 15.447], [9.978, 5.736, 22.746], [5.368, 7.697, 16.093], [8.682, 3.989, 23.121], [8.732, 9.248, 21.165], [1.12, 4.135, 16.964], [0.63, 0.487, 23.168], [4.724, 7.734, 19.028], [7.318, 0.491, 21.65], [4.986, 9.742, 14.409], [6.202, 2.24, 21.357], [7.313, 7.491, 21.648], [10.177, 5.95, 17.223], [9.049, 10.201, 11.851], [5.452, 9.977, 12.496], [2.747, 0.245, 15.005], [10.12, 9.075, 17.436], [8.744, 2.05, 15.195], [8.904, 5.417, 15.535], [2.616, 7.282, 14.921], [6.488, 0.918, 15.774], [0.723, 0.658, 12.814], [10.051, 0.515, 19.195], [3.34, 4.746, 12.484], [4.524, 3.288, 15.088], [2.24, 7.618, 19.522], [3.073, 4.022, 14.093], [0.83, 0.405, 17.48], [5.064, 5.456, 17.929], [6.904, 9.096, 15.205], [5.112, 2.388, 17.719], [7.228, 9.182, 17.504], [5.949, 4.01, 16.591]]}, "run_times": ["melt and quench of 2 cells with the learned potential PET-MAD, 64 runs (164 atoms): 2,304 to 6,166 s each on 4 vCPUs (AMD EPYC, Intel Xeon).", "r²SCAN relaxation, 128 runs (164 atoms): 111 to 1,505 s each on 16 vCPUs (AMD EPYC, Intel Xeon).", "HSE06 single point, 4 runs (164 atoms): 470 to 1,416 s each on 16 vCPUs (AMD EPYC, Intel Xeon)."]}